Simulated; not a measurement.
{"formula": "C16H12Cl2O2S", "space_group": "P-1", "property": "spin–orbit splittings at the band edges", "method": {"name": "r²SCAN with spin–orbit coupling", "program": "dft", "known_error": "In our tests on 11 semiconductors with no atom heavier than tellurium, r²SCAN's split-off energies were typically 5% under the measured ones (in Carrier and Wei, arXiv:cond-mat/0403409), while its gaps are usually too narrow, and its spin splittings have had only one test against measurement (Sakano et al., arXiv:1205.3005)."}, "notes": ["The bands, and so the gap, were made self-consistent with spin–orbit coupling, with no atom moved.", "The crystal has an inversion, which with time reversal keeps every level twofold, so no band's spins are split.", "Coordinates of k are in the reciprocal axes of the conventional cell.", "The remaining notes are on the crystal's structure and ground state.", "In a crystal of molecules, the gap in r²SCAN+rVV10 was typically 35 to 45% narrower than by G₀W₀ in our tests."], "structure": {"cell": {"a": 7.31, "b": 9.727, "c": 11.025, "alpha": 71.9, "beta": 86.11, "gamma": 69.44}, "sites": [["C", "2i", 0.0103, 0.4606, 0.3263], ["C", "2i", 0.0133, 0.6574, 0.8455], ["C", "2i", 0.0249, 0.2132, 0.1133], ["C", "2i", 0.0389, 0.3271, 0.2785], ["C", "2i", 0.1134, 0.0631, 0.1909], ["C", "2i", 0.127, 0.1764, 0.355], ["C", "2i", 0.1641, 0.0456, 0.3164], ["C", "2i", 0.2493, 0.9177, 0.4284], ["C", "2i", 0.2611, 0.9775, 0.5243], ["C", "2i", 0.2881, 1.0026, 0.7374], ["C", "2i", 0.3346, 0.9107, 0.6557], ["C", "2i", 0.3601, 0.9412, 0.8629], ["C", "2i", 0.4517, 0.7549, 0.7045], ["C", "2i", 0.4584, 0.3127, 0.6219], ["C", "2i", 0.4794, 0.3085, 0.1692], ["C", "2i", 0.4755, 0.7862, 0.9082], ["H", "2i", 0.0357, 0.5622, 0.5753], ["H", "2i", 0.0855, 0.5434, 0.9108], ["H", "2i", 0.0966, 0.4343, 0.7341], ["H", "2i", 0.1459, 0.4846, 0.3253], ["H", "2i", 0.1366, 0.9652, 0.1574], ["H", "2i", 0.1898, 0.1212, 0.703], ["H", "2i", 0.3233, 1.012, 0.9261], ["H", "2i", 0.3588, 0.3081, 0.5551], ["H", "2i", 0.3893, 0.4292, 0.1319], ["H", "2i", 0.4113, 0.4274, 0.6331], ["H", "2i", 0.4687, 0.2248, 0.7135], ["H", "2i", 0.492, 0.6813, 0.6436], ["O", "2i", 0.1728, 0.717, 0.3448], ["O", "2i", 0.1887, 0.1356, 0.4797], ["S", "2i", 0.3013, 0.7222, 0.4417], ["Cl", "2i", 0.0472, 0.7559, 0.0434], ["Cl", "2i", 0.438, 0.2913, 0.9339]], "relaxed_in": "r²SCAN+rVV10", "starting_structure": "a measured one from the Crystallography Open Database"}, "values": {"r²SCAN_gap_without_the_coupling_eV": 2.83, "r²SCAN_gap_with_the_coupling_eV": 2.83, "valence_top_at": "near k = (0.38, 0.42, 0.46)", "conduction_bottom_at": "near k = (0.17, −0.25, 0.13)", "valence_spin_splitting_meV": 0, "valence_spin_splitting_coefficient_α_eV_Å": 0, "conduction_spin_splitting_meV": 0, "conduction_spin_splitting_coefficient_α_eV_Å": 0}, "ground_state": {"method": "r²SCAN+rVV10", "program": "dft", "energy_above_hull_meV_per_atom": 238, "magnetic_order": "none"}, "notes_on_the_results": {"notes": ["Without the coupling, neither edge is a threefold level that lies clear of the other bands, so no split-off energy is given.", "The remaining notes are on the crystal's structure and ground state.", "Its volume ends 6% smaller than in the measured structure from which it began. The calculation leaves out thermal and zero-point expansion."]}, "run_times": {"this_property": ["r²SCAN single point, 2 runs (66 atoms): 12 s (18 k-points) and 14 s (60 k-points) on 16 vCPUs.", "r²SCAN single point with band energies, 2 runs (66 atoms, 18 k-points): 34 s (bands at 46 k-points) and 48 s (bands at 66 k-points) on 16 vCPUs (Intel Xeon).", "r²SCAN+SOC single point with band energies (66 atoms, 18 k-points, with a search for the band edges over many further k-points): 51 s on 16 vCPUs (Intel Xeon).", "Together these used 42 vCPU-minutes."]}}